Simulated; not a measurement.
{"material": "K(110) on CeO₂(111) (fluorite structure)", "family": "metal films on oxides and halides", "design": {"metal": "K(110)", "substrate": "CeO2(111)"}, "interface": "K(110) on CeO₂(111) (fluorite structure)", "metal_structure": "bcc", "model": "A clean film on a clean face, at 0 K. It is strained to a common cell with at least six of its atoms to a layer, and never to a smaller one or a multiple of that, even where the two lattices match, so it usually meets the face at many different sites. The work of adhesion is the work to part them, or twice the metal's surface energy if that is less. The contact angle follows from it by the Young–Dupré equation.", "method": "r²SCAN+rVV10 with PAW at 450 eV, in the DFT code. The learned potential PET-MAD searched for the face's reconstruction and the film's placing, and DFT relaxed the lowest that it found, with the ceramic's lower half held and the film's outer layers rigid. There is no dipole correction. Each material's crystal and surface energy, and an insulator's band edges, were calculated once beforehand, and aren't among this design's timed runs.", "check_against_measurements": {"summary": "The work of adhesion was compared with published wetting, mostly read at second hand (Harding 1970, Ogino 1973, Li 1992, Gladkikh 2015, and others). Nearly all is of liquid drops, whose works were divided by 0.78, the median ratio of the liquids' measured tensions to the calculated surface energies. On 46 pairs, changes were 0.73 J/m² off, against 0.84 for predicting none, but changes of substrate alone were no better than predicting none, and Fe, Co and Ni on silica came out about 1 J/m² too low. So the least change is supported only for a change of metal. A single contact angle, fitted to all pairs, does better, at 0.60. Pairs that reacted in the laboratory were left out, though some are allowed here, such as Ti on MgO. The angle was not scored, and the height and the barrier are unchecked. Three pairs that were found later, on Y₂O₃ and BaTiO₃, were missed by 0.4 to 0.6 J/m², and leave those figures nearly as they are. Only 16 of the listed crystals were compared, so the rest are unchecked, as are films of Sb, Bi and compounds.", "properties": {"work of adhesion": {"bar": "missed, with an error in a change of 0.73 J/m² where at most 0.45 was allowed, and 73% of signs right where 80% were needed", "least_change_taken_as_resolved": "0.8 J/m²"}}, "failed": {"a work of adhesion's change between two substrates": "an error in a change of 0.68 J/m², against a bar of 0.45 and 0.60 for predicting no change"}}, "warnings": ["A barrier below about 1 eV may be no barrier at all, since r²SCAN's Fermi level stops near its own conduction edge, which lies up to 0.8 eV below HSE06's.", "There is no Hubbard U, and no spin unless the metal is a magnet, so electrons that pass to the oxide's cations are poorly described."], "caution": "Some of these results are doubtful; see the notes after them.", "work_of_adhesion_J_per_m2": 0.26, "work_to_part_J_per_m2": 1.03, "work_to_part_before_sides_relax_J_per_m2": 1.87, "work_to_part_by_PET_MAD_J_per_m2": 1.05, "given_back_as_sides_relax_J_per_m2": {"film": 0.16, "ceramic": 0.69}, "contact_angle_degrees": 0, "metal_surface_energy_J_per_m2": 0.13, "ceramic_surface_energy_mean_of_both_faces_J_per_m2": 1.06, "first_layer_above_highest_ceramic_atom_angstrom": 1.64, "first_layer_to_nearest_ceramic_atom": {"K–O": {"least_angstrom": 2.67, "mean_angstrom": 2.7, "film_atoms": 6, "film_atoms_near_the_least": 6, "near_means_within_angstrom": 0.35}, "K–Ce": {"least_angstrom": 3.49, "mean_angstrom": 3.53, "film_atoms": 6, "film_atoms_near_the_least": 6, "near_means_within_angstrom": 0.35}}, "in_the_top_angstrom_of_a_cell_of_the_bare_face": "1 O and 1 Ce", "area_angstrom2": 114.5, "film_principal_strains": [0.0092, -0.0483], "angle_as_laid_between_film_shortest_in_plane_bond_and_face_shortest_repeat_degrees": 13.9, "k_mesh": [3, 2, 1], "electron_barrier_with_HSE06_edges_eV": 0.78, "ceramic_HSE06_gap_on_its_mesh_eV": 3.7, "barrier_range_over_the_middle_atoms_eV": 0.42, "barrier_definition": "The bulk's HSE06 conduction edge, lined up on the electrostatic potential at the slab's middle atoms, less the slab's r²SCAN+rVV10 Fermi level. The range is the span of those atoms' line-ups. That span is between single sites of a thin, relaxed slab, and isn't the mean's error. In 173 test designs the innermost atoms alone moved the mean by at most about 0.25 eV.", "bulk_HSE06_and_r2SCAN_edges_seconds_on_16_CPUs": 5, "structure_relaxed_by_PET_MAD": {"cell_angstrom": [[7.666, 6.639, 0.0], [-5.75, 9.959, 0.0], [0.0, 0.0, 32.566]], "elements": ["O", "O", "O", "O", "O", "O", "O", "O", "O", "Ce", "Ce", "Ce", "Ce", "Ce", "Ce", "Ce", "Ce", "Ce", "O", "O", "O", "O", "O", "O", "O", "O", "O", "O", "O", "O", "O", "O", "O", "O", "O", "O", "Ce", "Ce", "Ce", "Ce", "Ce", "Ce", "Ce", "Ce", "Ce", "O", "O", "O", "O", "O", "O", "O", "O", "O", "O", "O", "O", "O", "O", "O", "O", "O", "O", "Ce", "Ce", "Ce", "Ce", "Ce", "Ce", "Ce", "Ce", "Ce", "O", "O", "O", "O", "O", "O", "O", "O", "O", "K", "K", "K", "K", "K", "K", "K", "K", "K", "K", "K", "K", "K", "K", "K", "K", "K", "K", "K", "K", "K", "K", "K", "K"], "positions_angstrom": [[-0.001, 8.852, 5.5], [1.915, 12.172, 5.5], [-3.835, 8.852, 5.5], [1.915, 5.532, 5.5], [3.832, 8.852, 5.5], [-1.918, 5.532, 5.5], [-1.918, 12.172, 5.5], [5.748, 5.532, 5.5], [-0.001, 2.213, 5.5], [-1.918, 7.746, 6.263], [-0.002, 11.066, 6.263], [1.915, 14.385, 6.263], [-0.002, 4.426, 6.263], [1.915, 7.746, 6.263], [3.832, 11.066, 6.263], [-3.835, 11.066, 6.263], [3.832, 4.426, 6.263], [5.748, 7.746, 6.263], [3.832, 13.278, 7.05], [-1.918, 9.959, 7.05], [-0.001, 13.278, 7.05], [5.749, 9.959, 7.05], [-0.001, 6.639, 7.05], [1.915, 9.959, 7.05], [7.665, 6.639, 7.05], [1.915, 3.319, 7.05], [3.832, 6.639, 7.05], [-1.918, 7.745, 8.576], [-0.001, 11.065, 8.576], [1.915, 14.385, 8.576], [-0.001, 4.426, 8.576], [1.915, 7.745, 8.576], [3.832, 11.065, 8.576], [-3.834, 11.065, 8.576], [3.832, 4.426, 8.576], [5.749, 7.745, 8.576], [-3.833, 6.639, 9.373], [-1.917, 9.959, 9.373], [-0.0, 13.279, 9.373], [-1.917, 3.32, 9.373], [-0.0, 6.639, 9.373], [1.917, 9.959, 9.373], [0.0, 0.0, 9.373], [1.917, 3.32, 9.373], [3.833, 6.639, 9.373], [0.015, 8.852, 10.234], [1.921, 12.155, 10.255], [-3.836, 8.871, 10.227], [1.92, 5.518, 10.244], [3.823, 8.884, 10.253], [-1.925, 5.519, 10.24], [-1.909, 12.147, 10.246], [5.75, 5.544, 10.224], [0.009, 2.229, 10.266], [3.825, 13.323, 11.821], [-1.894, 9.896, 11.852], [0.003, 13.291, 11.824], [5.744, 9.925, 11.832], [-0.012, 6.668, 11.802], [1.882, 9.928, 11.892], [7.676, 6.64, 11.863], [1.946, 3.288, 11.864], [3.833, 6.686, 11.802], [0.019, 8.799, 12.525], [1.906, 12.183, 12.531], [-3.85, 8.862, 12.527], [1.944, 5.529, 12.526], [3.844, 8.89, 12.534], [-1.932, 5.526, 12.51], [-1.903, 12.136, 12.529], [5.727, 5.564, 12.518], [0.003, 2.276, 12.54], [-1.883, 7.645, 13.742], [-0.133, 11.172, 13.634], [1.919, 14.314, 13.714], [-0.009, 4.459, 13.466], [1.875, 7.578, 13.636], [3.84, 11.142, 13.478], [-3.766, 10.929, 13.635], [3.928, 4.57, 13.609], [5.727, 7.676, 13.625], [7.719, 7.048, 15.429], [7.672, 12.896, 15.391], [5.895, 16.534, 15.394], [13.27, 10.01, 15.383], [11.48, 13.581, 15.422], [3.75, 12.998, 15.424], [6.591, 5.383, 19.509], [5.804, 9.87, 19.028], [5.331, 14.301, 19.589], [10.287, 8.795, 19.36], [9.775, 13.181, 19.624], [9.002, 17.563, 19.323], [8.479, 7.041, 23.318], [7.84, 11.467, 23.318], [7.202, 15.894, 23.318], [12.313, 10.361, 23.318], [11.674, 14.787, 23.318], [3.368, 12.574, 23.318], [6.563, 5.381, 27.066], [5.924, 9.808, 27.066], [5.285, 14.234, 27.066], [10.396, 8.701, 27.066], [9.757, 13.127, 27.066], [9.118, 17.553, 27.066]]}, "structure_relaxed_by_DFT": {"cell_angstrom": [[7.666, 6.639, 0.0], [-5.75, 9.959, 0.0], [0.0, 0.0, 32.566]], "elements": ["O", "O", "O", "O", "O", "O", "O", "O", "O", "Ce", "Ce", "Ce", "Ce", "Ce", "Ce", "Ce", "Ce", "Ce", "O", "O", "O", "O", "O", "O", "O", "O", "O", "O", "O", "O", "O", "O", "O", "O", "O", "O", "Ce", "Ce", "Ce", "Ce", "Ce", "Ce", "Ce", "Ce", "Ce", "O", "O", "O", "O", "O", "O", "O", "O", "O", "O", "O", "O", "O", "O", "O", "O", "O", "O", "Ce", "Ce", "Ce", "Ce", "Ce", "Ce", "Ce", "Ce", "Ce", "O", "O", "O", "O", "O", "O", "O", "O", "O", "K", "K", "K", "K", "K", "K", "K", "K", "K", "K", "K", "K", "K", "K", "K", "K", "K", "K", "K", "K", "K", "K", "K", "K"], "positions_angstrom": [[-0.001, 8.852, 5.5], [1.915, 12.172, 5.5], [-3.835, 8.852, 5.5], [1.915, 5.532, 5.5], [3.832, 8.852, 5.5], [-1.918, 5.532, 5.5], [-1.918, 12.172, 5.5], [5.748, 5.532, 5.5], [-0.001, 2.213, 5.5], [-1.918, 7.746, 6.263], [-0.002, 11.066, 6.263], [1.915, 14.385, 6.263], [-0.002, 4.426, 6.263], [1.915, 7.746, 6.263], [3.832, 11.066, 6.263], [-3.835, 11.066, 6.263], [3.832, 4.426, 6.263], [5.748, 7.746, 6.263], [3.832, 13.278, 7.05], [-1.918, 9.959, 7.05], [-0.001, 13.278, 7.05], [5.749, 9.959, 7.05], [-0.001, 6.639, 7.05], [1.915, 9.959, 7.05], [7.665, 6.639, 7.05], [1.915, 3.319, 7.05], [3.832, 6.639, 7.05], [-1.918, 7.745, 8.576], [-0.001, 11.065, 8.576], [1.915, 14.385, 8.576], [-0.001, 4.426, 8.576], [1.915, 7.745, 8.576], [3.832, 11.065, 8.576], [-3.834, 11.065, 8.576], [3.832, 4.426, 8.576], [5.749, 7.745, 8.576], [-3.833, 6.639, 9.373], [-1.917, 9.959, 9.373], [0.0, 13.279, 9.373], [-1.917, 3.32, 9.373], [0.0, 6.639, 9.373], [1.917, 9.959, 9.373], [0.0, 0.0, 9.373], [1.917, 3.32, 9.373], [3.833, 6.639, 9.373], [0.007, 8.86, 10.22], [1.924, 12.153, 10.235], [-3.838, 8.866, 10.212], [1.916, 5.518, 10.224], [3.823, 8.879, 10.238], [-1.926, 5.517, 10.223], [-1.912, 12.159, 10.232], [5.746, 5.536, 10.207], [0.008, 2.225, 10.241], [3.823, 13.322, 11.801], [-1.904, 9.914, 11.825], [0.018, 13.286, 11.798], [5.749, 9.924, 11.815], [-0.017, 6.672, 11.768], [1.886, 9.935, 11.859], [7.668, 6.646, 11.811], [1.94, 3.292, 11.839], [3.832, 6.676, 11.779], [0.008, 8.812, 12.498], [1.913, 12.162, 12.488], [-3.854, 8.859, 12.486], [1.928, 5.526, 12.487], [3.838, 8.884, 12.506], [-1.917, 5.512, 12.476], [-1.908, 12.153, 12.492], [5.731, 5.556, 12.476], [0.002, 2.249, 12.509], [-1.878, 7.679, 13.718], [-0.118, 11.162, 13.608], [1.927, 14.389, 13.701], [-0.007, 4.498, 13.448], [1.88, 7.589, 13.609], [3.829, 11.139, 13.454], [-3.809, 10.941, 13.602], [3.934, 4.535, 13.579], [5.742, 7.662, 13.605], [7.705, 6.908, 15.378], [7.696, 12.988, 15.368], [5.856, 16.566, 15.342], [13.308, 9.994, 15.339], [11.474, 13.519, 15.371], [3.782, 13.024, 15.368], [6.578, 5.375, 19.569], [5.844, 9.853, 19.065], [5.28, 14.312, 19.594], [10.301, 8.809, 19.36], [9.756, 13.172, 19.654], [9.04, 17.549, 19.321], [8.48, 7.042, 23.307], [7.841, 11.468, 23.307], [7.202, 15.894, 23.307], [12.313, 10.361, 23.307], [11.674, 14.788, 23.307], [3.369, 12.574, 23.307], [6.563, 5.382, 27.056], [5.924, 9.808, 27.056], [5.286, 14.234, 27.056], [10.396, 8.701, 27.056], [9.758, 13.128, 27.056], [9.119, 17.554, 27.056]]}, "work_of_adhesion_is_capped": "The calculated work to part is larger than the metal's own work of cohesion, so the work of adhesion is the latter. The work to part is the interface's, and a margin of under about 0.1 J/m² doesn't settle which would break first.", "notes_on_the_results": {"warnings": ["The first layer's atoms have moved sideways against one another by 1.2 Å in rms, so that layer has turned or rearranged under the rest of the film, and the results are for that structure. In PET-MAD this placing takes 1.05 J/m² to part, against a median of 1.04 for all 16.", "The ceramic's top, from which the height is taken, is at its highest O, and 0.47 Å above the bare face's. Of the atoms in its outer 1 Å, 9 of 9 O have risen by 0.20 to 0.47 Å. The rest have kept their heights within 0.1 Å."]}, "run_times": ["search of a film's placings with PET-MAD (105 atoms): 103 s on 16 vCPUs (AMD EPYC).", "r²SCAN+rVV10 relaxation of a slab, 3 runs (81 to 105 atoms): 411 to 6,188 s each on 16 vCPUs (AMD EPYC, Intel Xeon).", "r²SCAN+rVV10 relaxation of a slab, 2 runs (24 atoms): 45 to 150 s each on 16 vCPUs (AMD EPYC, Intel Xeon).", "r²SCAN+rVV10 levels of a slab (105 atoms): 914 s on 16 vCPUs (AMD EPYC)."]}